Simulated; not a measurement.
{"formula": "Zr5Mn4Pt", "space_group": "P4/mmm", "property": "relaxed structure and formation energy", "method": {"name": "r²SCAN", "program": "dft", "known_error": "On magnetic metals in our tests, it missed measured formation enthalpies by 0.08 eV per atom and volumes by 2% on average. Its competing phases and elements may have used any of our builds. Put on one zero, their energies agreed within 0.13 meV per atom in nine of ten, but about one magnetic run in fifty ended in another state."}, "notes": ["A learned potential took the relaxation's first steps, and DFT finished it. No distortion of lower symmetry was looked for, except any that an order of spins or orbitals brings, so the crystal may be unstable against one.", "The values with spin–orbit coupling rest on a further run, with no atom moved and the spins started along c. All the others leave it out.", "The hull is built from a list of measured and predicted phases of these elements, in the same method. Most of those were relaxed by a learned potential and then loosely by DFT, which in a few left the potential's cell as it was.", "In our tests the cohesive energies of 22 transition metals missed by 0.4 eV per atom on average, and a compound carries its elements' errors in proportion.", "The states at the Fermi level are averaged over about 0.1 eV.", "A label such as Zr1 counts that element's sites, in the structure's order.", "The formation energy is relative to ω-Zr (lower in r²SCAN than its usual form), antiferromagnetic δ-Mn (lower in r²SCAN than its usual form) and fcc Pt.", "Our list of phases has no other structure of this formula, so none was compared.", "r²SCAN can give a metal moments that are too large, or that the real one lacks, and can choose the wrong order.", "r²SCAN's large moments on Mn made several metals' volumes over 5% too large in our tests."], "structure": {"cell": {"a": 3.274, "c": 17.543}, "sites": [["Zr", "1a", 0, 0, 0], ["Zr", "2g", 0, 0, 0.2014], ["Zr", "2g", 0, 0, 0.4022], ["Mn", "2h", 0.5, 0.5, 0.0996], ["Mn", "2h", 0.5, 0.5, 0.3038], ["Pt", "1d", 0.5, 0.5, 0.5]], "relaxed_in": "r²SCAN", "before_relaxation": {"source": "a guess, made by putting other elements into a known structure and scaling its cell", "space_group": "P4/mmm", "cell": {"a": 3.218, "c": 15.949}, "sites": [["Zr", "1a", 0, 0, 0], ["Zr", "2g", 0, 0, 0.1994], ["Zr", "2g", 0, 0, 0.3941], ["Mn", "2h", 0.5, 0.5, 0.0997], ["Mn", "2h", 0.5, 0.5, 0.3011], ["Pt", "1d", 0.5, 0.5, 0.5]]}}, "values": {"formation_energy_eV_per_atom": -0.217, "energy_above_hull_meV_per_atom": 138, "cohesive_energy_eV_per_atom": 4.92, "band_gap_eV": 0.0, "states_at_fermi_level_per_eV_per_atom": 1.12, "unenhanced_sommerfeld_coefficient_mJ_per_K2_per_mol_of_atoms": 2.63, "density_g_per_cm3": 7.69, "volume_Å3_per_atom": 18.8, "magnetic_order": "antiferromagnetic", "kind_of_order_is_decided_in_this_method": true, "net_moment_μB_per_formula_unit": 0.0, "formation_energy_with_spin_orbit_eV_per_atom": -0.214, "band_gap_with_spin_orbit_eV": 0.0, "states_at_fermi_level_with_spin_orbit_per_eV_per_atom": 1.11, "dimensions_of_bonding": 3, "is_polar": false, "nearest_neighbours_Å": {"Zr–Pt": 2.88, "Zr–Mn": 2.89}, "neighbours": {"Zr1": "8 Mn at 2.90 Å and 6 Zr (4 at 3.27 and 2 at 3.53 Å)", "Zr2": "8 Mn (4 at 2.92 and 4 at 2.93 Å) and 6 Zr (4 at 3.27, 1 at 3.52 and 1 at 3.53 Å)", "Zr3": "4 Pt at 2.88 Å, 4 Mn at 2.89 Å and 6 Zr (4 at 3.27, 1 at 3.43 and 1 at 3.52 Å)", "Mn1": "8 Zr (4 at 2.90 and 4 at 2.92 Å) and 4 Mn at 3.27 Å", "Mn2": "8 Zr (4 at 2.89 and 4 at 2.93 Å) and 4 Mn at 3.27 Å", "Pt": "8 Zr at 2.88 Å and 4 Pt at 3.27 Å"}, "shortest_distances_of_other_pairs_Å": {"Mn–Pt": 3.44}, "lowest_mixture_of_other_formulas": [{"formula": "ZrMn2", "space_group": "P6_3/mmc", "share_of_atoms": 0.6, "formation_energy_eV_per_atom": -0.171, "structure_is_from": "the Materials Project"}, {"formula": "Zr3Pt", "space_group": "I-42m", "share_of_atoms": 0.4, "formation_energy_eV_per_atom": -0.63, "structure_is_from": "our own calculations"}], "energy_above_that_mixture_meV_per_atom": 138}, "run_times": {"relaxation_and_ground_state": ["The learned potential PET-OMat, first guess at the structure, which DFT may not use (10 atoms): 7 s on 4 vCPUs (AMD EPYC).", "r²SCAN single point, 3 runs (10 atoms, spin-polarised): from 22 s (50 k-points) to 59 s (288 k-points, light settings) on 4 vCPUs (AMD EPYC), summing to 2.3 min.", "r²SCAN single point (20 atoms, 144 k-points, spin-polarised, light settings): 53 s on 16 vCPUs (AMD EPYC).", "r²SCAN relaxation, 5 runs (spin-polarised): from 12 s (10 atoms, 256 k-points, 2 steps) to 4.0 min (40 atoms, 72 k-points, 12 steps) on 16 vCPUs (AMD EPYC), summing to 8.2 min.", "r²SCAN single point, 10 runs (10 atoms, spin-polarised, light settings): from 21 s to 34 s (both of those: 288 k-points) on 4 vCPUs (AMD EPYC), summing to 4.7 min.", "r²SCAN single point, 25 runs (spin-polarised): from 10 s (20 atoms, 144 k-points, light settings) to 90 s (40 atoms, 132 k-points) on 16 vCPUs (AMD EPYC), summing to 10 min.", "r²SCAN single point with band energies (20 atoms, 242 k-points, bands at 108 k-points, spin-polarised): 66 s on 16 vCPUs (AMD EPYC).", "r²SCAN single point with density of states (20 atoms, 81 k-points, 648-point k-mesh for the density of states, spin-polarised): 44 s on 16 vCPUs (AMD EPYC).", "r²SCAN+SOC single point with density of states (20 atoms, 81 k-points, 648-point k-mesh for the density of states): 2.2 min on 16 vCPUs (AMD EPYC).", "Together these used 6.6 vCPU-hours."]}}